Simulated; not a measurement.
{"formula": "Cs2Pd3(P2O7)2", "space_group": "Cmc2_1", "property": "effective masses", "method": {"name": "r²SCAN without spin–orbit coupling or phonons, as the bare bands' conductivity masses, averaged over each edge's carriers at 300 K", "program": "The DFT code and BoltzTraP2 26.3.1"}, "notes": ["A carrier's mass is the harmonic mean over directions.", "The distance to the next band is the least at one k-point, among the states within 0.1 eV of the edge.", "A density-of-states mass gives the effective density of states at 300 K, and can lie under the conductivity mass where a band isn't parabolic.", "Values are capped at 50 mₑ. A heavier mass is only rough, and the interpolation's noise can make it far too light.", "Coordinates of k are in the reciprocal axes of the conventional cell.", "The remaining notes are on the crystal's structure and ground state.", "In our tests on compounds of Rh, Ir, Pd, Pt or Au with oxygen or a halogen, the gap in r²SCAN was typically 30 to 50% narrower than HSE06's, which may itself be too wide."], "caution": "Some of these results are doubtful; see the notes after them.", "values": {"electron_mass_mₑ": 11, "electron_masses_by_direction_mₑ": {"along a": 7.7, "along c": 8.1, "along b": "over 50"}, "electron_density_of_states_mass_mₑ": 9.5, "effective_density_of_conduction_states_at_300_K_per_cm3": 7.3e+20, "conduction_bottom_at": "near k = (0.04, 0.38, 0)", "distance_to_the_next_conduction_band_eV": 0.0, "hole_mass_mₑ": 11, "hole_masses_by_direction_mₑ": {"along a": 7.9, "along b": 12, "along c": 14}, "hole_density_of_states_mass_mₑ": 8.8, "effective_density_of_valence_states_at_300_K_per_cm3": 6.6e+20, "valence_top_at": "zone-boundary point k = (0, 1, 0)", "distance_to_the_next_valence_band_eV": 0.0}, "structure": {"cell": {"a": 7.63, "b": 14.351, "c": 14.378}, "sites": [["Cs", "4a", 0, 0.0726, 0], ["Cs", "4a", 0, 0.2183, 0.2662], ["Pd", "4a", 0, 0.1062, 0.6903], ["Pd", "4a", 0, 0.3681, 0.6616], ["Pd", "4a", 0, 0.3792, 0.9275], ["P", "8b", 0.1864, 0.2119, 0.5389], ["P", "8b", 0.1866, 0.4877, 0.2958], ["O", "4a", 0, 0.218, 0.4854], ["O", "4a", 0, 0.4359, 0.2843], ["O", "8b", 0.1799, 0.0904, 0.7911], ["O", "8b", 0.1795, 0.2827, 0.9616], ["O", "8b", 0.1893, 0.1204, 0.5928], ["O", "8b", 0.1911, 0.4699, 0.8934], ["O", "8b", 0.1995, 0.2987, 0.6002], ["O", "8b", 0.2019, 0.4411, 0.7176]], "relaxed_in": "r²SCAN", "starting_structure": "a measured one from the Crystallography Open Database"}, "ground_state": {"method": "r²SCAN", "program": "dft", "energy_above_hull_meV_per_atom": 0, "magnetic_order": "none"}, "notes_on_the_results": {"notes": ["Electrons, whose edge lies at a point near k = (0.04, 0.38, 0): 7.66 mₑ along a, 8.06 along c and 100 along b, with a harmonic mean of 11.4. Their density-of-states mass, with all bands and valleys, is 9.49 mₑ. At the edge's own wavevector, the next band lies 0.07 eV higher. Among the states within 0.1 eV of the edge, that vertical distance falls to zero.", "The gap of these bands, 1.93 eV, is well under HSE06's with spin–orbit coupling, 3.55, so their edges may be other states than the real ones, or have other shapes."], "on_the_method": {"known_error": "We have no test on bands as narrow as its electrons' and holes', whose masses depend strongly on the functional, and whose real carriers often hop as small polarons."}}, "run_times": {"this_property": ["r²SCAN single point with band energies, 6 runs (46 atoms, 18 k-points): from 16 s (bands at 1 k-point) to 5.5 min (bands at 320 k-points) on 16 vCPUs (AMD EPYC), summing to 15 min.", "BoltzTraP2, band interpolation and Boltzmann transport (46 atoms, 18 bands, 179 irreducible k-points): 5 s on 4 vCPUs (AMD EPYC).", "Together these used 4.0 vCPU-hours."]}}